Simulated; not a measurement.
{"material": "amorphous Zn₇₄Si₁₄W₁₂ oxide", "nominal_atomic_percent": {"O": 57.98, "Si": 5.88, "W": 5.04, "Zn": 31.09}, "how_its_cells_were_made": "The learned potential PET-MAD-S 1.6 cooled 6 melts of about 100 atoms (starting temperature 2300 to 2600 K) at 50 to 57 K/ps, with its pressure corrected to DFT's, to 45% of their starting temperature, and then to 300 K in a few ps. VASP, in r²SCAN+rVV10 without spin, then relaxed each glass's atoms and volume at 0 K. Springs kept the hot anions from pairing. So fast a quench leaves more disorder than a real glass has, and the composition may really crystallise or unmix.", "cells": 6, "density": {"method": "The volume that VASP's r²SCAN+rVV10 gave after the learned potential's quench.", "known_error": "It was 4% from the measured density (root mean square) in 45 oxide glasses and dense films.", "g_per_cm3": 5.51}, "thermal_conductivity": {"method": "Calculated by the harmonic theory of Allen and Feldman, in r²SCAN+rVV10 without spin, by our plane-wave PAW DFT code. That relaxed each cell's atoms again at its volume, to 0.003 eV/Å, and found its force constants by perturbation theory, at 500 eV and Γ. They were interpolated to 4×4×4 wavevectors, with the long-ranged forces of the Born charges. A mode's diffusivity sums its couplings to the others by the heat flux, and we gave that sum's delta function a Gaussian's standard deviation of 1 meV, which is four spacings of the lower half of the modes. The modes have Bose–Einstein statistics, and the structure is frozen at every temperature. Anharmonicity, the long free paths of sound waves, any electrons' heat and a film's interfaces are left out.", "known_error": "It usually reads low, and it failed its check on films. For about 55 bulk oxide glasses at room temperature, it gave a median 0.8 of the measured value, and 0.65 to 1.1 for eight in ten. About a quarter of those were measured as diffusivities, which we multiplied by our own heat capacities. For 19 oxide and nitride films the median was 0.8 too, but that range was 0.5 to 1.6, and it predicted the changes between one laboratory's films no better than assuming none. In–Zn and In–Ga–Zn oxides read 0.45 to 0.75, and no oxide of Hf or Zr could be checked. Other temperatures are nearly unchecked, and the cold values can be much lower still, as Si₃N₄'s was at 100 K.", "numerical_tests": "In tests on three to fourteen oxide cells each, other k-points, a higher cutoff or HSE06 moved the value at 300 K by under 2%. Twice the atoms moved Al₂O₃'s by 2%, and SiO₂'s by −1 ± 8%. VASP's force constants, with our own sum, agreed within 3% in two cells.", "at_300_k_w_per_m_k": 0.66, "its_standard_error_over_the_cells": 0.01, "by_cell_at_300_k_w_per_m_k": {"1": 0.663, "2": 0.623, "3": 0.702, "4": 0.634, "5": 0.664, "6": 0.678}, "thermal_diffusivity_at_300_k_mm2_per_s": 0.259, "by_temperature_w_per_m_k": {"100 K": 0.405, "150 K": 0.512, "200 K": 0.581, "250 K": 0.628, "300 K": 0.66, "400 K": 0.702, "500 K": 0.726, "600 K": 0.741}}, "minimum_thermal_conductivity": {"method": "Cahill and Pohl's formula, for comparison, with the speeds of sound from Voigt's averages of VASP's r²SCAN+rVV10 elastic constants. For those a learned potential proposed how the ions follow a strain.", "known_error": "For about 75 oxides and nitrides, the value at 300 K was a median 1.0 times the measured one, and 0.7 to 1.6 for eight in ten. Such cells' Young's moduli average about a fifth under the measured ones, so the speeds are probably a tenth low.", "longitudinal_and_transverse_speeds_km_per_s": [4.85, 2.42], "at_300_k_w_per_m_k": 0.91, "at_high_temperature_w_per_m_k": 1.0}, "thermodynamics": {"method": "Our harmonic sums over the same r²SCAN+rVV10 modes of our DFT code, at constant volume.", "known_error": "They weren't checked against measurements. They leave out anharmonicity, expansion, the glass transition and the configurational entropy.", "heat_capacity_j_per_g_k": {"100 K": 0.217, "150 K": 0.306, "200 K": 0.374, "250 K": 0.424, "300 K": 0.463, "400 K": 0.514, "500 K": 0.545, "600 K": 0.564}, "vibrational_entropy_at_300_k_j_per_k_and_mole_of_atoms": 21.5, "zero_point_energy_mev_per_atom": 69.2}, "vibrations": {"method": "Our sums over the same harmonic r²SCAN+rVV10 modes and Allen–Feldman diffusivities of our DFT code, with the cells pooled. A participation ratio is 1 where all atoms share a mode's energy equally.", "known_error": "They weren't checked against measurements. In four cells of various glasses, VASP's wavenumbers agreed within about 5 cm⁻¹ (root mean square). So small a cell describes the lowest band poorly, and overstates a localised mode's participation ratio.", "columns": ["per cent of the modes", "their mean diffusivity in mm²/s", "per cent of the conductivity at 300 K", "their mean participation ratio at Γ", "per cent of the infrared intensity at Γ, by the Born charges of every cell"], "by_wavenumber_per_cm": {"0 to 100": [12.3, 0.446, 28.1, 0.27, 1.3], "100 to 200": [21.5, 0.328, 34.9, 0.35, 5.6], "200 to 300": [14.8, 0.23, 15.7, 0.36, 9.5], "300 to 400": [11.7, 0.163, 7.8, 0.28, 11.8], "400 to 500": [11.6, 0.15, 6.2, 0.23, 13.9], "500 to 600": [9.9, 0.136, 4.0, 0.16, 12.5], "600 to 700": [4.5, 0.111, 1.3, 0.09, 8.7], "700 to 800": [2.6, 0.11, 0.6, 0.06, 8.2], "800 to 900": [5.1, 0.095, 0.7, 0.09, 13.3], "900 to 1000": [5.0, 0.127, 0.7, 0.09, 12.9], "1000 to 1100": [0.9, 0.092, 0.1, 0.05, 1.9], "1100 to 1200": [0.1, 0.041, 0.0, 0.02, 0.2]}}, "dielectric_response": {"method": "Perturbation theory in r²SCAN+rVV10 by our DFT code, on a shifted 2×2×2 mesh, with the ions' part from the harmonic modes at Γ. One soft mode can dominate that part in a cell, so these are medians over every cell.", "known_error": "These weren't themselves checked against measurements. In 356 oxide cells both constants were a median 2% above those of a method in VASP, whose static constant erred by about 25% against measured oxides. That one was 1.6 to 1.8 times too high for five of nine films with much La or Zr, and only 0.4 to 0.6 of the four highest measured constants, those of Nb₂O₅, SrTa₂O₆, LaLuO₃ and a bismuth borate.", "electronic_dielectric_constant": 3.73, "static_dielectric_constant": 12.8, "mean_born_charges_e": {"O": -1.95, "Si": 3.2, "W": 5.2, "Zn": 2.19}}, "run_times": ["r²SCAN+rVV10 relaxation, perturbation theory with a field and Allen–Feldman sums in our DFT code, 6 runs (100 to 102 atoms): 532 to 599 s each on 16 vCPUs (AMD EPYC)."]}